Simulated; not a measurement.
{"material": "amorphous SiO₂/largely crystalline HfO₂ with an oxide layer of 50% In and 50% Nb", "family": "dipole layers between amorphous silica and largely crystalline hafnia", "design": {"dopant": "Nb", "codopant": "In", "share": 50}, "added_cations_1e14_per_cm2": {"In": 3.63, "Nb": 3.63}, "method": "Learned potentials made this structure. NEP89 quenched the two films, and PET-MAD relaxed them, and then, with every mass set to 25 u, melted the middle of the stack at 5000 K, held it at 3200 K for 4.5 ps, cooled it to 1400 K in 9 ps and then to 100 K, and relaxed it. r²SCAN at 500 eV (PAW, Γ point, dipole correction) then relaxed it for up to 12 steps, towards 0.12 eV/Å. Atoms tagged 0 stayed where the potentials put them, and those tagged 2 moved as one body. The undoped stacks' and crystalline oxides' values were calculated beforehand in the DFT code, with the same PAW files. A threshold shift is the vacuum step of a blank, which is the same stack with a layer of HfO₂, less this stack's.", "check_against_measurements": "This method missed its check: for six elements, differences between mean shifts were 0.32 V off, where 0.25 was allowed and predicting no change gives 0.44. That supports a large change's direction, and not its size. The other quantities are unchecked. No measured shift was compared for In. No measured shift was compared for Nb.", "limits": "There is no silicon channel, gate metal or fixed charge, and the layer was put at the interface by hand. The potentials have no explicit long-range electrostatics. PET-MAD's energies favour large dipoles more than r²SCAN's do, so it probably exaggerates differences between layers. The slab's free faces can set its gap. The melt's height is fixed by an assumed volume for each oxide, which the added thickness mostly repeats.", "note": "This is one small glass. Its step scatters from glass to glass by 0.6 to 1.2 V, depending on the layer, so only the mean of many is a prediction. A state's shares are as the DFT code divides it among the atoms, and another division would give other shares.", "zero_of_the_shifts": "The blank only adds HfO₂ to HfO₂, which should shift nothing, yet its vacuum step lies 0.26 ± 0.05 V from that of the stack with no layer, for an unknown cause. So the zero of these shifts is unsure by about that much, and those from the blank were mostly more negative than the measured ones. This layer's mean shift is negative from the blank and positive from the stack with no layer, so the calculation doesn't show which way it moves a threshold.", "threshold_shift_of_all_cells_V": {"mean": -0.036, "standard_error": 0.068, "cells": 126, "mean_from_the_stack_with_no_layer": 0.229}, "r2SCAN": {"vacuum_step_hafnia_less_silica_eV": -1.117, "slab_gap_eV": 3.55, "highest_filled_state_shares": {"Si": 0.0, "O": 0.96, "Hf": 0.03, "Nb": 0.01, "In": 0.0}, "lowest_empty_state_shares": {"Si": 0.01, "O": 0.36, "Hf": 0.02, "Nb": 0.55, "In": 0.06}, "threshold_shift_V": -0.123, "largest_force_left_eV_per_angstrom": 0.388, "dopants": {"In": {"effective_coordination_number": 4.52, "oxygen_bond_angstrom": 2.097, "share_of_its_oxygens_on_Si": 0.39, "share_of_its_oxygens_on_Hf": 0.44}, "Nb": {"effective_coordination_number": 4.01, "oxygen_bond_angstrom": 1.889, "share_of_its_oxygens_on_Si": 0.35, "share_of_its_oxygens_on_Hf": 0.35}}, "Si_O_Si_bridges": 39, "oxygens_on_one_Si": 18, "O_O_bonds": 0}, "structure_from_the_learned_potentials": {"cell_angstrom": [10.5, 10.5, 29.0], "elements": "Si Si O O O O Si Si O Si Si Si O O Si O O O O O Si Si Si O Si Si O O Si Si O Si O O O O O Si Si O O O O O O O O O O O Si O Si O O O Si O O O Si O O O O O O O O Si Si O O O O O Hf Hf Hf O O O Hf O O O O O Hf O Hf O Hf O O O O Hf O O Hf O Hf Hf Hf O O Hf Hf O Hf O O O O O Hf O O O O O Hf Hf Hf O Hf O Hf O O O O O O Hf O O O O O Hf O Hf O O Nb O O O Nb O In O In O O O O O In In O Nb Nb O O O", "tags": "111011101000100000101010100111110001000011100110010010100101111001100101112111111212122221212121122212221112112222121112212121122211112222221121111111111111111111111111", "positions_angstrom": [[1.681, 9.166, 12.182], [8.165, 0.997, 8.97], [1.932, 5.693, 9.344], [2.651, 1.291, 7.004], [6.089, 7.434, 12.266], [7.206, 8.664, 14.974], [5.829, 8.26, 10.91], [8.625, 1.405, 5.894], [6.605, 4.269, 11.066], [2.862, 2.906, 6.934], [1.826, 6.92, 8.287], [10.411, 3.842, 5.844], [4.998, 6.602, 14.74], [6.499, 3.457, 7.167], [7.624, 4.631, 7.211], [4.256, 3.054, 6.012], [7.015, 5.874, 6.388], [8.949, 10.359, 5.472], [5.654, 9.844, 11.071], [7.37, 8.236, 5.346], [9.659, 0.482, 11.561], [3.783, 0.12, 7.041], [2.341, 4.174, 9.674], [3.461, 9.398, 6.01], [6.491, 4.0, 12.658], [7.291, 8.768, 8.552], [8.755, 1.414, 7.537], [0.546, 4.479, 12.574], [0.012, 3.495, 11.4], [7.796, 3.93, 10.037], [8.388, 10.478, 12.483], [3.838, 5.604, 15.178], [2.096, 7.242, 5.141], [6.136, 8.044, 7.662], [7.091, 1.838, 5.408], [4.908, 4.118, 12.931], [9.135, 4.276, 6.757], [0.604, 6.722, 5.628], [6.324, 7.329, 6.198], [3.176, 3.6, 8.392], [2.578, 2.709, 13.423], [0.238, 9.887, 12.014], [7.571, 2.332, 9.699], [7.843, 4.937, 8.775], [9.776, 2.42, 5.262], [7.177, 8.008, 9.968], [1.825, 8.276, 9.16], [1.421, 3.504, 6.427], [3.222, 7.095, 7.464], [10.16, 1.982, 11.916], [3.409, 7.758, 5.985], [8.639, 8.682, 7.593], [7.998, 4.822, 17.289], [4.869, 7.239, 5.477], [4.417, 7.902, 10.113], [10.0, 7.893, 5.363], [8.78, 8.806, 5.944], [2.703, 9.696, 11.032], [7.026, 10.352, 8.8], [9.157, 4.165, 10.847], [3.691, 3.26, 12.317], [7.074, 2.499, 13.072], [1.006, 3.345, 10.107], [5.224, 0.85, 6.817], [3.758, 9.966, 8.502], [2.299, 9.873, 13.544], [3.276, 4.033, 10.985], [0.204, 5.249, 5.008], [0.657, 6.54, 7.245], [3.245, 8.962, 9.675], [5.748, 2.313, 6.295], [9.304, 0.416, 9.981], [2.628, 5.273, 14.151], [6.049, 0.709, 18.288], [7.938, 2.56, 23.987], [0.648, 9.531, 20.162], [2.311, 2.559, 18.736], [5.22, 4.356, 19.829], [4.832, 7.72, 19.814], [3.141, 7.999, 18.507], [6.319, 2.161, 16.215], [2.688, 6.065, 23.981], [10.066, 7.541, 19.866], [10.379, 2.563, 23.93], [8.837, 7.464, 13.369], [7.94, 6.059, 23.982], [2.681, 9.564, 23.985], [10.333, 7.816, 21.973], [9.084, 7.812, 23.56], [7.341, 4.939, 13.629], [6.497, 9.56, 22.46], [0.978, 0.944, 18.406], [9.085, 0.809, 23.562], [6.783, 4.342, 18.294], [7.61, 4.307, 22.17], [9.388, 5.307, 18.002], [3.572, 9.694, 20.282], [3.831, 0.811, 23.56], [5.083, 0.81, 21.975], [7.613, 0.808, 22.174], [7.41, 2.19, 18.366], [5.084, 7.809, 21.973], [3.831, 7.813, 23.557], [3.834, 4.312, 23.562], [2.266, 9.729, 18.827], [6.316, 2.499, 20.181], [7.854, 6.022, 16.193], [1.248, 6.065, 22.454], [6.804, 6.863, 14.004], [1.085, 6.173, 20.276], [6.498, 6.059, 22.459], [7.612, 7.811, 22.172], [5.083, 4.31, 21.977], [10.335, 0.811, 21.974], [0.947, 2.594, 20.357], [10.38, 6.064, 23.927], [9.717, 6.993, 16.671], [4.331, 1.746, 12.091], [3.682, 2.563, 20.217], [2.361, 7.816, 22.166], [2.363, 0.814, 22.168], [3.799, 5.775, 19.608], [6.497, 2.557, 22.46], [10.186, 4.466, 19.847], [1.245, 9.565, 22.455], [9.025, 2.797, 19.557], [4.826, 0.811, 19.896], [10.376, 9.565, 23.929], [1.248, 2.564, 22.457], [2.686, 2.564, 23.986], [6.123, 6.075, 20.39], [6.191, 9.547, 20.368], [5.181, 10.481, 13.814], [10.234, 2.938, 14.613], [5.122, 9.56, 23.927], [9.085, 4.309, 23.557], [5.128, 2.56, 23.934], [5.13, 6.064, 23.933], [7.933, 9.56, 23.993], [2.362, 4.313, 22.17], [3.438, 0.802, 18.261], [2.308, 6.122, 18.319], [10.334, 4.31, 21.972], [10.127, 1.019, 19.844], [0.7, 7.377, 18.01], [8.421, 3.314, 16.778], [1.266, 3.898, 14.798], [3.166, 5.945, 16.595], [2.074, 3.184, 16.256], [8.617, 0.505, 15.107], [3.561, 0.735, 13.719], [1.318, 4.322, 18.516], [7.218, 9.36, 18.469], [8.577, 0.482, 18.694], [0.142, 6.431, 13.272], [9.026, 6.007, 20.393], [3.575, 1.206, 15.512], [8.864, 8.103, 18.28], [10.043, 8.597, 15.486], [5.826, 7.948, 18.208], [8.233, 2.496, 14.884], [6.377, 0.715, 12.256], [4.625, 4.133, 15.409], [8.76, 9.34, 14.34], [4.564, 2.61, 16.391], [1.493, 7.606, 12.35], [4.217, 3.447, 18.031], [0.222, 5.661, 15.296]]}, "structure_after_r2SCAN": {"cell_angstrom": [10.5, 10.5, 29.0], "elements": "Si Si O O O O Si Si O Si Si Si O O Si O O O O O Si Si Si O Si Si O O Si Si O Si O O O O O Si Si O O O O O O O O O O O Si O Si O O O Si O O O Si O O O O O O O O Si Si O O O O O Hf Hf Hf O O O Hf O O O O O Hf O Hf O Hf O O O O Hf O O Hf O Hf Hf Hf O O Hf Hf O Hf O O O O O Hf O O O O O Hf Hf Hf O Hf O Hf O O O O O O Hf O O O O O Hf O Hf O O Nb O O O Nb O In O In O O O O O In In O Nb Nb O O O", "tags": "111011101000100000101010100111110001000011100110010010100101111001100101112111111212122221212121122212221112112222121112212121122211112222221121111111111111111111111111", "positions_angstrom": [[1.712, 9.393, 12.216], [8.142, 1.029, 8.975], [1.926, 5.699, 9.333], [2.651, 1.291, 7.004], [6.131, 7.578, 12.311], [7.313, 8.989, 14.836], [5.833, 8.386, 10.956], [8.625, 1.405, 5.894], [6.639, 4.426, 11.049], [2.862, 2.906, 6.934], [1.826, 6.92, 8.287], [10.411, 3.842, 5.844], [5.189, 6.697, 14.767], [6.499, 3.457, 7.167], [7.624, 4.631, 7.211], [4.256, 3.054, 6.012], [7.015, 5.874, 6.388], [8.949, 10.359, 5.472], [5.672, 9.971, 11.1], [7.37, 8.236, 5.346], [9.672, 0.632, 11.544], [3.783, 0.12, 7.041], [2.39, 4.206, 9.693], [3.461, 9.398, 6.01], [6.562, 4.186, 12.649], [7.291, 8.768, 8.552], [8.755, 1.414, 7.537], [0.564, 4.664, 12.547], [0.055, 3.607, 11.431], [7.805, 3.961, 10.047], [8.363, 10.65, 12.403], [3.956, 5.795, 15.202], [2.096, 7.242, 5.141], [6.136, 8.044, 7.662], [7.091, 1.838, 5.408], [4.988, 4.331, 12.966], [9.135, 4.276, 6.757], [0.604, 6.722, 5.628], [6.324, 7.329, 6.198], [3.176, 3.6, 8.392], [2.636, 2.989, 13.486], [0.205, 10.013, 12.064], [7.524, 2.366, 9.702], [7.843, 4.937, 8.775], [9.776, 2.42, 5.262], [7.155, 8.064, 9.989], [1.828, 8.275, 9.168], [1.421, 3.504, 6.427], [3.222, 7.095, 7.464], [10.203, 2.1, 11.977], [3.409, 7.758, 5.985], [8.639, 8.682, 7.593], [8.114, 5.343, 17.214], [4.869, 7.239, 5.477], [4.402, 8.001, 10.196], [10.0, 7.893, 5.363], [8.78, 8.806, 5.944], [2.644, 9.861, 10.972], [7.026, 10.352, 8.8], [9.194, 4.185, 10.803], [3.756, 3.484, 12.367], [7.166, 2.68, 12.959], [1.087, 3.368, 10.18], [5.224, 0.85, 6.817], [3.758, 9.966, 8.502], [2.288, 10.204, 13.529], [3.356, 4.184, 10.987], [0.204, 5.249, 5.008], [0.657, 6.54, 7.245], [3.218, 9.013, 9.7], [5.748, 2.313, 6.295], [9.344, 0.541, 9.963], [2.707, 5.543, 14.189], [6.256, 1.567, 18.175], [8.151, 3.303, 23.96], [0.901, 10.241, 20.122], [2.526, 3.304, 18.669], [5.379, 5.047, 19.781], [5.041, 8.412, 19.784], [3.296, 8.706, 18.467], [6.368, 2.397, 15.704], [2.901, 6.807, 23.954], [10.292, 8.279, 19.805], [10.592, 3.306, 23.903], [8.926, 7.672, 13.314], [8.153, 6.801, 23.956], [2.894, 10.306, 23.958], [10.546, 8.558, 21.947], [9.297, 8.555, 23.533], [7.452, 5.106, 13.617], [6.71, 10.302, 22.433], [1.24, 1.653, 18.39], [9.298, 1.552, 23.535], [6.979, 4.992, 18.344], [7.823, 5.049, 22.144], [9.525, 5.76, 17.914], [3.8, 10.448, 20.232], [4.044, 1.554, 23.533], [5.296, 1.553, 21.949], [7.826, 1.55, 22.147], [7.708, 2.908, 18.561], [5.297, 8.552, 21.946], [4.044, 8.556, 23.53], [4.047, 5.055, 23.535], [2.526, 10.468, 18.781], [6.526, 3.212, 20.237], [7.981, 6.508, 16.099], [1.461, 6.808, 22.427], [6.963, 7.084, 14.023], [1.291, 6.912, 20.258], [6.711, 6.802, 22.432], [7.824, 8.554, 22.145], [5.296, 5.053, 21.95], [10.548, 1.554, 21.948], [1.197, 3.304, 20.329], [10.593, 6.807, 23.9], [9.878, 7.472, 16.617], [4.353, 1.956, 12.152], [3.888, 3.275, 20.215], [2.574, 8.558, 22.139], [2.576, 1.557, 22.142], [4.006, 6.494, 19.561], [6.71, 3.3, 22.433], [10.409, 5.201, 19.823], [1.458, 10.307, 22.428], [9.284, 3.473, 19.678], [5.046, 1.57, 19.885], [10.588, 10.307, 23.903], [1.461, 3.306, 22.43], [2.899, 3.306, 23.959], [6.31, 6.808, 20.347], [6.43, 10.327, 20.308], [5.163, 10.71, 13.859], [10.284, 3.282, 14.725], [5.335, 10.302, 23.901], [9.298, 5.051, 23.531], [5.341, 3.302, 23.907], [5.343, 6.806, 23.906], [8.146, 10.303, 23.966], [2.575, 5.056, 22.144], [3.724, 1.535, 18.176], [2.529, 6.813, 18.254], [10.547, 5.052, 21.945], [10.419, 1.708, 19.853], [0.831, 7.903, 17.938], [8.35, 3.772, 16.759], [1.337, 4.222, 14.876], [3.327, 6.392, 16.567], [2.043, 3.619, 16.424], [8.79, 0.782, 14.991], [3.574, 1.028, 13.822], [1.536, 5.052, 18.532], [7.45, 10.063, 18.409], [8.797, 1.143, 18.81], [0.213, 6.637, 13.239], [9.244, 6.749, 20.276], [3.598, 1.528, 15.608], [9.049, 8.736, 18.18], [10.232, 8.912, 15.312], [5.966, 8.748, 18.159], [8.294, 2.786, 14.828], [6.341, 0.896, 12.266], [4.543, 4.266, 15.485], [8.885, 9.63, 14.203], [4.804, 2.762, 16.52], [1.606, 7.833, 12.43], [4.503, 4.016, 18.012], [0.327, 6.004, 15.295]]}, "run_times": ["melt and quench of 2 cells with the learned potential PET-MAD, 64 runs (168 atoms): 4,223 to 6,777 s each on 4 vCPUs (AMD EPYC).", "r²SCAN relaxation, 127 runs (168 atoms): 143 to 1,041 s each on 16 vCPUs (AMD EPYC, Intel Xeon).", "HSE06 single point, 4 runs (168 atoms): 606 to 761 s each on 16 vCPUs (AMD EPYC, Intel Xeon)."]}